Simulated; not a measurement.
{"formula": "TiPt5Ga", "space_group": "P4/mmm", "property": "electron–phonon coupling and superconductivity", "method": {"name": "Harmonic phonons and their coupling to the electrons by linear response in r²SCAN, without spin–orbit coupling, and then the isotropic Eliashberg equations, with an assumed μ* of 0.13, the conventional value (arXiv:cond-mat/9604124), which we take at the phonons' root mean square energy", "program": "dft", "known_error": "In our tests on 39 superconductors it gave 0.3 to 5.5 times the measured transition temperature, and typically 1.3 times, on 20 its λ was typically 1.5 times the value inferred from experiment, and a few metals that hardly superconduct, or don't, got transitions of up to 12 K."}, "notes": ["The mesh of phonons stands for a supercell 12 Å wide. The electrons' smearing of 0.4 eV, with which the phonons were calculated, can hide a weak charge-density wave. For the sums over the Fermi surface, the phonons and their coupling were interpolated onto a much denser mesh.", "Spin–orbit coupling is left out, which may matter with Pt.", "A transition temperature of zero means that none was found down to 0.1 K."], "caution": "Some of these results are doubtful; see the notes after them.", "values": {"electron_phonon_coupling_lambda": 0.2, "lambda_by_the_element_that_moves": {"Ti": 0.01, "Pt": 0.18, "Ga": 0.01}, "three_lowest_branches_share_of_lambda_percent": 29, "most_strongly_coupled_share_of_the_zone_that_gives_half_of_lambda_percent": 42, "superconducting_temperature_K": 0.0, "superconducting_temperature_at_other_mu_star_K": {"0.10": 0, "0.16": 0}, "superconducting_temperature_anisotropic_K": 0.0, "sommerfeld_coefficient_with_phonon_enhancement_mJ_per_K2_per_mol_of_formula_units": 7.1, "states_of_both_spins_at_fermi_level_per_eV_per_atom": 0.36, "plasma_energy_eV": 4.1, "root_mean_square_fermi_speed_1e6_m_per_s": 0.53, "coupling_weighted_logarithmic_mean_phonon_energy_meV": 12, "coupling_weighted_root_mean_square_phonon_energy_meV": 15, "lambda_times_mean_square_phonon_energy_meV2": 46, "phonon_energy_below_which_half_of_lambda_lies_meV": 12, "highest_phonon_energy_meV": 33}, "structure": {"cell": {"a": 3.937, "c": 7.083}, "sites": [["Ti", "1a", 0, 0, 0], ["Pt", "1c", 0.5, 0.5, 0], ["Pt", "4i", 0, 0.5, 0.2721], ["Ga", "1d", 0.5, 0.5, 0.5]], "relaxed_in": "r²SCAN", "starting_structure": "a calculated one from the Alexandria database"}, "ground_state": {"method": "r²SCAN", "program": "dft", "energy_above_hull_meV_per_atom": 0, "magnetic_order": "none"}, "notes_on_the_results": {"notes": ["With an eighth of the points on the mesh for the Fermi surface, λ comes out within 1%. The full mesh's density of states is within 3% of the converged one. The phonons' own mesh wasn't refined. At q = (0.5, 0, 0), q = (0.5, 0, 0.5), q = (0.5, 0.5, 0) and q = (0.5, 0.5, 0.5) in the reciprocal axes of the cell that is given, where a distortion would double the primitive cell, the phonons are merely interpolated, so an instability there could be missed."]}, "run_times": {"this_property": ["r²SCAN single point, 2 runs (7 atoms): 3 s (96 k-points) and 11 s (810 k-points) on 4 vCPUs (Intel Xeon).", "r²SCAN relaxation (7 atoms, 384 k-points, 3 steps): 9 s on 4 vCPUs (Intel Xeon).", "r²SCAN DFPT electron–phonon coupling with its ground state, Boltzmann resistivity and Eliashberg equations (7 atoms, 486 k-points, 18-point q-mesh, 9,216-point fine k- and q-mesh): 6.2 min on 60 vCPUs (Intel Xeon).", "Together these used 6.2 vCPU-hours."]}}